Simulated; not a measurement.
{"formula": "Y2MnO4(AsO4)", "space_group": "I-4m2", "property": "orbital make-up of the electronic states", "method": {"name": "r²SCAN+U (U = 1.7 eV on Mn), with Löwdin's projections of the states", "program": "our DFT code", "known_error": "In our tests on eleven compounds of Cr to Ni, VASP's U, which acts on other orbitals than our DFT code's, gave the d states 1 to 9 points more of the valence edge, in one made the lowest empty state another band's, and moved the d states' centre up by up to 0.4 eV and the anion's p down by up to 0.6 in the five where those were compared, while another choice of orbitals often changes a share by 10 to 60% of itself."}, "notes": ["Our DFT code projects the states on free atoms' orbitals, made orthogonal by Löwdin's method, and our own script averages over energy, so counts and shares are approximate.", "A shell's centre is the mean energy of the middle 80% of its filled states, over all its element's atoms, and its marks are the means around their 10% and 90% points. Its count includes its share of the bonds, so a formally empty shell has one too.", "What a shell has below the lowest energy that is counted, as in the 2s bands of N, O and F, is left out, so its count can be short.", "Energies are from the valence-band top, and states are counted down to −12 eV, or −17 for As 4s. A shell may have gaps between its marks, so its centre is a mean and needn't be a level. Weight in a distant band can pull a mark far out, and the centre too.", "The U lowers the filled states of the shell that it acts on and raises the empty ones, so these figures depend on its size.", "The shares of the highest filled and the lowest empty state are means over any states that are degenerate with them. Those within 0.3 eV can differ, since a flatter band nearby can outweigh that state.", "The rest of the states lies in shells that aren't named, such as most elements' outer s, or in no orbital, as between the atoms. Most metals' empty p shells aren't projected on, so their neighbours' counts and shares take in part of that weight.", "The d shell of Y is wide enough to take in part of the neighbours' states, so its weight in the filled states can be too high.", "The remaining notes are on the crystal's structure and ground state.", "In our tests on oxides, the gap in r²SCAN with a U missed measured ones by 0.5 eV on average, and was about as often too wide as too narrow.", "r²SCAN+U can choose the wrong magnetic order, or give one to a crystal that really has none."], "caution": "The crystal's structure or ground state is in some doubt; see the notes after the results.", "values": {"filled_shells": {"Y 4d": {"electrons_per_atom": 1.1, "centre_eV": -3.57, "lower_mark_eV": -5.8, "upper_mark_eV": -1.8}, "Mn 3d": {"electrons_per_atom": 4.8, "centre_eV": -4.33, "lower_mark_eV": -5.8, "upper_mark_eV": -0.8}, "As 4s": {"electrons_per_atom": 0.5, "centre_eV": -8.88, "lower_mark_eV": -9.0, "upper_mark_eV": -8.2}, "As 4p": {"electrons_per_atom": 1.2, "centre_eV": -5.38, "lower_mark_eV": -5.9, "upper_mark_eV": -3.8}, "O 2p": {"electrons_per_atom": 4.9, "centre_eV": -2.95, "lower_mark_eV": -5.5, "upper_mark_eV": -1.3}}, "shares_within_0.3_eV_of_the_valence_band_top_percent": {"O 2p": 68, "Mn 3d": 28, "Y 4d": 2, "the rest": 2}, "shares_within_0.3_eV_of_the_conduction_band_bottom_percent": {"Mn 3d": 51, "O 2p": 41, "Y 4d": 2, "the rest": 5}, "shares_of_the_highest_filled_state_percent": {"O 2p": 69, "Mn 3d": 28, "Y 4d": 2, "the rest": 1}, "shares_of_the_lowest_empty_state_percent": {"Mn 3d": 51, "O 2p": 39, "Y 4d": 3, "As 4s": 1, "the rest": 6}}, "structure": {"cell": {"a": 7.086, "c": 6.256}, "sites": [["Y", "2a", 0, 0, 0], ["Y", "2c", 0, 0.5, 0.25], ["Mn", "2b", 0, 0, 0.5], ["As", "2d", 0, 0.5, 0.75], ["O", "8i", 0.1812, 0, 0.6748], ["O", "8i", 0.3189, 0, 0.0749]], "relaxed_in": "r²SCAN+U (U = 1.7 eV on Mn)", "starting_structure": "a calculated one, made by putting other elements into a structure from the Materials Project or the Crystallography Open Database and relaxing it with the learned potential PET-OMat"}, "ground_state": {"method": "r²SCAN+U", "program": "our DFT code", "energy_above_hull_meV_per_atom": 67, "magnetic_order": "antiferromagnetic"}, "notes_on_the_results": {"notes": ["The remaining notes are on the crystal's structure and ground state.", "The electrons with a U may settle in several states, and this is the lowest that a search found in this cell."]}, "run_times": {"this_property": ["Our DFT code, r²SCAN+U single point with density of states (24 atoms, 75 k-points, 600-point k-mesh for the density of states, spin-polarised): 3.1 min on 16 vCPUs (AMD EPYC)."]}}